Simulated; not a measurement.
{"formula": "La2Ti3O9", "space_group": "P2_1", "property": "effective masses", "method": {"name": "r²SCAN without spin–orbit coupling or phonons, as the bare bands' conductivity masses, averaged over each edge's carriers at 300 K", "program": "The DFT code and BoltzTraP2 26.3.1", "known_error": "We have no test on bands as narrow as its holes', whose masses depend strongly on the functional, and whose real carriers often hop as small polarons, while in our tests the electrons' masses of 12 semiconductors were 8% off HSE06's."}, "notes": ["A carrier's mass is the harmonic mean over directions.", "The distance to the next band is the least at one k-point, among the states within 0.1 eV of the edge.", "Values are capped at 50 mₑ. A heavier mass is only rough, and the interpolation's noise can make it far too light.", "Coordinates of k are in the reciprocal axes of the conventional cell.", "The remaining notes are on the crystal's structure and ground state.", "In a wide-gap oxide of Ti, V, Nb, Ta, Mo or W, the gap in r²SCAN is typically 0 to 15% below the measured edge of absorption, by our tests."], "caution": "The crystal's structure or ground state is in some doubt; see the notes after the results.", "values": {"electron_mass_mₑ": 2.5, "electron_masses_by_direction_mₑ": {"along b": 0.84, "at 17° from the normal to the ab plane": "over 50", "at 17° from a": "over 50"}, "electron_density_of_states_mass_mₑ": 7.1, "effective_density_of_conduction_states_at_300_K_per_cm3": 4.8e+20, "conduction_bottom_at": "Γ", "distance_to_the_next_conduction_band_eV": 0.28, "hole_mass_mₑ": 9.2, "hole_masses_by_direction_mₑ": {"at 3° from c": 4.7, "along b": 10, "at 3° from the normal to the bc plane": "over 50"}, "hole_density_of_states_mass_mₑ": 9.4, "effective_density_of_valence_states_at_300_K_per_cm3": 7.3e+20, "valence_top_at": "zone-boundary point k = (0.5, 0, 0)", "distance_to_the_next_valence_band_eV": 0.0}, "structure": {"cell": {"a": 8.483, "b": 5.816, "c": 8.754, "beta": 113.82}, "sites": [["La", "2a", 0.2023, 0, 0.0853], ["La", "2a", 0.1789, 0.5117, 0.7419], ["Ti", "2a", 0.0987, 0.4644, 0.3054], ["Ti", "2a", 0.4956, 0.7333, 0.4771], ["Ti", "2a", 0.5263, 0.4358, 0.1853], ["O", "2a", 0.0264, 0.3774, 0.458], ["O", "2a", -0.0048, 0.7453, 0.8542], ["O", "2a", -0.0085, 0.2241, 0.8067], ["O", "2a", 0.3126, 0.3708, 0.031], ["O", "2a", 0.3422, 0.4634, 0.3786], ["O", "2a", 0.3467, 0.9757, 0.3924], ["O", "2a", 0.3276, 0.8672, 0.9081], ["O", "2a", 0.4347, 0.2207, 0.7036], ["O", "2a", 0.4074, 0.704, 0.6656]], "relaxed_in": "r²SCAN", "starting_structure": "a calculated one from the Materials Project"}, "ground_state": {"method": "r²SCAN", "program": "dft", "energy_above_hull_meV_per_atom": 90, "magnetic_order": "none"}, "notes_on_the_results": {"notes": ["Electrons, whose edge lies at Γ: 0.84 mₑ along b, 400 at 17° from the normal to the ab plane and 930 at 17° from a, with a harmonic mean of 2.52. Their density-of-states mass, with all bands and valleys, is 7.13 mₑ. At the edge's own wavevector, the next band lies 0.35 eV higher. Among the states within 0.1 eV of the edge, that vertical distance falls to about 0.28 eV.", "The valence band comes within 0.02 eV of its top at Γ too.", "Holes, whose edge lies at the zone-boundary point k = (0.5, 0, 0): 4.72 mₑ at 3° from c, 10.5 along b and 52 at 3° from the normal to the bc plane, with a harmonic mean of 9.19. Their band comes within 0.02 eV of that edge at Γ, where the gap counts as direct. Their density-of-states mass, with all bands and valleys, is 9.43 mₑ. At the edge's own wavevector, the next band lies 0.11 eV lower. Among the states within 0.1 eV of the edge, that vertical distance falls to zero.", "The remaining notes are on the crystal's structure and ground state.", "The crystal's relaxation moved far from the starting structure.", "Another structure of this formula, one from the Materials Project in space group C2, lies 60 meV per atom below the crystal."]}, "run_times": {"this_property": ["r²SCAN single point with band energies, 5 runs (28 atoms, 24 k-points): from 20 s (bands at 46 k-points) to 1.8 min (bands at 320 k-points) on 16 vCPUs (AMD EPYC), summing to 5.6 min.", "r²SCAN single point with band energies (28 atoms, 24 k-points, bands at 1 k-point): 22 s on 4 vCPUs (AMD EPYC).", "BoltzTraP2, band interpolation and Boltzmann transport (28 atoms, 8 bands, 554 irreducible k-points): 9 s on 4 vCPUs (AMD EPYC).", "Together these used 92 vCPU-minutes."]}}